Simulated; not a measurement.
{"formula": "Sr2TeI2", "space_group": "P-3m1", "property": "phonon spectrum", "method": {"name": "harmonic phonons by finite displacements in r²SCAN+rVV10", "program": "The DFT code for the forces and phonopy 4.13 for the interpolation, with our own scripts for the force constants and sums", "known_error": "In our tests of r²SCAN on insulators without moments, the highest optical frequency at Γ, without any longitudinal shift, was typically 1.3% from the measured one (91 crystals) and the entropy at 298 K 1.2% (62), with nine in ten within about 6 and 4%, but one soft polar mode was 30% too low."}, "notes": ["The force constants are from frozen waves at 8 distinct wavevectors, on a superlattice that is at least 16 Å across.", "The LO–TO splitting is from Born charges and ε∞ found by perturbation theory with r²SCAN.", "The optical frequencies at Γ are without the shift of the longitudinal modes.", "The sums over the modes are given whether or not the crystal survives to each temperature, and leave out anharmonicity and thermal expansion.", "An instability between the calculated wavevectors could be missed, as could a weak one to a uniform strain.", "The Debye temperature is that of a Debye spectrum with the same mean frequency, and can lie far from the usual one, which rests on the sound waves.", "The dispersion's lines are in the reciprocal axes of the conventional cell, and run from Γ up to the wave that doubles the primitive cell. A point with * is interpolated, which is least sure for the lowest branches, and can make a real mode imaginary. At ζ = 0 the longitudinal modes have their shift for that direction.", "The values leave out spin–orbit coupling.", "The remaining notes are on the crystal's structure and ground state.", "The gap in r²SCAN+rVV10 is typically 20 to 30% too narrow, by our tests.", "With spin–orbit coupling a gap in r²SCAN+rVV10 is usually too narrow, so it needn't be nearer the real one than the gap without."], "values": {"has_imaginary_modes": false, "highest_frequency_cm-1": 162, "optical_frequencies_at_gamma_cm-1": [46, 46, 65, 79, 79, 94, 111, 111, 119, 119, 138, 154], "highest_longitudinal_frequency_at_gamma_cm-1": 162, "frequencies_at_zone_boundary_cm-1": {"A": [14, 14, 24, 42, 42, 56, 80, 80, 98, 110, 110, 119, 119, 154, 162], "M": [37, 43, 48, 57, 64, 67, 80, 89, 97, 110, 110, 121, 122, 137, 148], "L": [40, 42, 52, 54, 58, 72, 79, 87, 98, 109, 111, 121, 122, 135, 151]}, "dispersion_cm-1": {"(ζ, 0, 0)": {"ζ = 0": [0, 0, 0, 46, 46, 65, 79, 79, 94, 111, 111, 119, 138, 154, 160], "ζ = 1/8*": [14, 17, 28, 46, 49, 61, 79, 84, 94, 110, 115, 120, 134, 147, 158], "ζ = 1/4*": [29, 30, 48, 49, 55, 56, 79, 92, 95, 110, 121, 121, 126, 134, 155], "ζ = 3/8*": [38, 39, 49, 51, 61, 67, 80, 92, 97, 110, 112, 122, 122, 135, 150], "ζ = 1/2": [37, 43, 48, 57, 64, 67, 80, 89, 97, 110, 110, 121, 122, 137, 148]}, "(ζ, ζ, 0)": {"ζ = 0": [0, 0, 0, 46, 46, 65, 79, 79, 94, 111, 111, 119, 138, 154, 160], "ζ = 1/6": [31, 40, 47, 53, 54, 58, 82, 91, 92, 113, 117, 121, 129, 132, 150], "ζ = 1/4*": [43, 43, 54, 58, 59, 67, 85, 88, 94, 109, 119, 122, 124, 135, 140], "ζ = 1/3": [46, 46, 55, 61, 61, 68, 82, 94, 94, 112, 112, 124, 130, 133, 133], "ζ = 1/2": [37, 43, 48, 57, 64, 67, 80, 89, 97, 110, 110, 121, 122, 137, 148]}, "(0, 0, ζ)": {"ζ = 0": [0, 0, 0, 46, 46, 65, 79, 79, 95, 111, 111, 119, 119, 154, 162], "ζ = 1/8*": [5, 5, 8, 45, 45, 64, 79, 79, 96, 111, 111, 119, 119, 154, 162], "ζ = 1/4*": [9, 9, 16, 44, 44, 61, 79, 79, 97, 110, 110, 119, 119, 154, 162], "ζ = 3/8*": [13, 13, 22, 43, 43, 57, 80, 80, 98, 110, 110, 119, 119, 154, 162], "ζ = 1/2": [14, 14, 24, 42, 42, 56, 80, 80, 98, 110, 110, 119, 119, 154, 162]}}, "density_of_states": {"bin_width_cm-1": 10, "percent_of_modes": [0, 1, 2, 5, 11, 13, 7, 2, 9, 9, 3, 10, 12, 7, 4, 2, 0]}, "mean_frequency_cm-1": 88, "mean_frequency_by_element_cm-1": {"Sr": 106, "Te": 89, "I": 69}, "debye_temperature_of_the_mean_frequency_K": 168, "widest_gap_cm-1": 11, "branch_groups": [{"branches": 6, "range_cm-1": [0, 72], "kinetic_energy_percent": {"I": 67, "Sr": 24}}, {"branches": 3, "range_cm-1": [79, 98], "kinetic_energy_percent": {"Te": 58, "I": 35}}, {"branches": 6, "range_cm-1": [109, 162], "kinetic_energy_percent": {"Sr": 72, "I": 15, "Te": 13}}], "zero_point_energy_meV_per_atom": 16.3, "vibrational_free_energy_meV_per_atom": {"50 K": 14, "100 K": 5, "200 K": -28, "298 K": -74, "600 K": -258, "1000 K": -563}, "vibrational_entropy_J_per_K_mol_atoms": {"50 K": 10.7, "100 K": 23.6, "200 K": 39.6, "298 K": 49.3, "600 K": 66.6, "1000 K": 79.3}, "isochoric_heat_capacity_J_per_K_mol_atoms": {"50 K": 15.1, "100 K": 21.5, "200 K": 24.0, "298 K": 24.5, "600 K": 24.8, "1000 K": 24.9}, "isochoric_specific_heat_at_298_K_J_per_g_K": 0.22, "mean_on_site_force_constant_N_per_m": {"Sr": 65, "Te": 67, "I": 42}, "rms_displacement_along_one_axis_at_298_K_Å": {"Sr": 0.14, "Te": 0.128, "I": 0.152}, "rms_displacement_along_one_axis_at_0_K_Å": {"Sr": 0.048, "Te": 0.043, "I": 0.048}, "rms_displacement_by_axis_at_298_K_Å": {"Sr": {"c": 0.157, "perpendicular to c": 0.131}, "Te": {"c": 0.14, "perpendicular to c": 0.122}, "I": {"c": 0.144, "perpendicular to c": 0.156}}}, "structure": {"cell": {"a": 4.734, "c": 10.806}, "sites": [["Sr", "2d", "1/3", "2/3", 0.1782], ["Te", "1a", 0, 0, 0], ["I", "2d", "1/3", "2/3", 0.655]], "relaxed_in": "r²SCAN+rVV10", "starting_structure": "a calculated one from the Alexandria database"}, "ground_state": {"method": "r²SCAN+rVV10", "program": "dft", "energy_above_hull_meV_per_atom": 9, "magnetic_order": "none"}, "notes_on_the_results": {"notes": ["The zone's boundary is listed only where a wave doubles the cell. The softest mode there has 43% of its kinetic energy on I, 33% on Sr and 25% on Te, and moves the atoms mostly perpendicular to c.", "The remaining notes are on the crystal's structure and ground state.", "The crystal's relaxation began in space group C2/m with 5 atoms in the primitive cell, and ended within 0.03 Å of the higher symmetry of space group P-3m1."]}, "run_times": {"this_property": ["r²SCAN+rVV10 single point, 22 runs: from 9 s (5 atoms, 72 k-points) to 32 s (10 atoms, 36 k-points) on 4 vCPUs (Intel Xeon), summing to 9.3 min.", "r²SCAN+rVV10 single point, 14 runs: from 10 s (15 atoms, 24 k-points) to 40 s (30 atoms, 12 k-points) on 16 vCPUs, summing to 6.3 min.", "r²SCAN DFPT permittivity and Born charges with their ground state (5 atoms, 50 k-points, further k-points of its own for the field's response): 78 s on 4 vCPUs (Intel Xeon).", "phonopy, phonon spectrum and thermal properties from given force constants (5 atoms): 2 s on 4 vCPUs (AMD EPYC).", "phonopy, phonon density of states from given force constants (5 atoms): 2 s on 4 vCPUs (AMD EPYC).", "phonopy, phonon dispersion from given force constants (5 atoms): 2 s on 4 vCPUs (AMD EPYC).", "Together these used 2.4 vCPU-hours."]}}